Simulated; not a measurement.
{"property": "binding energies and charge levels of a defect pair", "host": "germanium", "formula": "Ge", "space_group": "Fd-3m", "defect": "Ga on a site of Ge next to N on a site of Ge", "symbol": "Ga_Ge–N_Ge", "method": "The defects' values and the gaps are calculated by DFT, and not measured. The main ones are the hybrid HSE06's, with r²SCAN's beside them where those were obtained. The program is the DFT code, a plane-wave PAW code, at 420 eV, with one mean-value k-point in each supercell. In every functional the cell is held at r²SCAN's lattice, and the host's sites and the distances between them are r²SCAN's. At each charge r²SCAN relaxed many starts in the small cell (sites, bonds made or broken, spins and random moves), and the best of those in the main cell. HSE06 then relaxed the best few at the charges that might be stable, with further starts where a carrier might settle on one atom. In the main cell the lowest states' energies add r²SCAN's change from that k-point to a 2×2×2 mesh. Charged cells have Kumagai and Oba's correction (Phys. Rev. B 89, 195205), by our own code, with the static permittivity. Band edges are the perfect crystal's in the same functional, a hybrid's from a coarse mesh plus r²SCAN's change to a fine one, and they aren't shifted to the measured gap. As a check of the size, r²SCAN's lowest structures were relaxed again in the large cell. There is no spin–orbit coupling, dispersion term or vibrational energy. Each run's spin is collinear and fixed. Open shells with no net spin were tried only on dangling bonds in a covalent crystal, or where some moments had turned over by themselves. Holes on separate anions were mostly tried only with parallel spins, so their net spin is undecided.", "known_error": "Against 60 measured levels of pairs, most of them in Si and none a deep one in an oxide, this method's HSE06 missed by 0.09 eV on average and by at most 0.42, so close levels or spins may be in the wrong order, and 14 of the 60 came out metastable or at or beyond a band's edge. Against 18 measured binding energies HSE06 missed by 0.21 eV on average and by at most 0.74, nearly always binding too strongly. Other functionals' values weren't checked against measurements. Levels in wide-gap oxides and nitrides are probably less sure, since they move with the share of exact exchange. The large cell moved about 95% of r²SCAN's levels and bindings by 0.09 eV or less, though it tends to move a layered host's further. Searching 61 defects again, with three times the random moves, found a lower state in HSE06 for 5 of them, by 0.2 to 0.5 eV, and at 7 of 183 stable charges.", "definitions": "The two parts are nearest neighbours of their kinds of site, and an interstitial lies beside its partner or on an atom beside it. A binding energy is the separate parts' energy less the pair's, so it's positive where they attract. At a fixed charge the parts share it in the cheapest way that their counted states allow, which may leave a hole (h⁺) or an electron (e⁻) to the crystal. At a given Fermi level each has its own stable charge, and electrons come and go at that level. A neutral defect is the lowest of its neutral state and its charged ones with their carriers given to the crystal, at the band's edge or self-trapped. Each charge has the lowest sites, shape and spin that were found for it, so a level may join states on unlike sites. Levels are thermodynamic. Stable charges, structures and unlabelled values are HSE06's. A level at or just beyond an edge is of a localised state, and may lie inside the real gap, above all where HSE06's is too narrow. Another functional's values are for the same charges, from its own valence band, and may lie outside its own gap. They're left out where no such state was obtained in it, or its lowest isn't counted. A state isn't counted if a carrier has over 30% of its weight spread on the far half of the atoms, so shallow, hydrogen-like levels are missing, and such a donor or acceptor shows as charged across the gap. Nor is one in which the host breaks down at an extreme charge, by joining its anions with more holes than the parts bring or by further atoms leaving their sites, though most that have a milder charge's shape do count, as do most pairs with v_O at +2. Such states weren't searched in full. A state's energy is its cell's less the perfect cell's, with its electrons exchanged at the valence band's top and no reservoir for its atoms. Its nearest atoms are in Å from its middle. An atom's moment is the spin in its share of the cell, which can be a neighbour's dangling bond's. A small v is a vacancy.", "notes_with_values_in_HSE06_unless_they_name_another_method": [], "band_gap_eV": {"HSE06": 0.75, "r2SCAN": 0.35}, "binding_energies": {"at_fixed_charge": [{"reaction": "Ga_Ge(-1) + N_Ge(+1) → Ga_Ge–N_Ge(0)", "binding_eV": {"HSE06": 0.87, "r2SCAN": 0.82, "r2SCAN_in_the_large_cell": 0.81}}, {"reaction": "Ga_Ge(-1) + N_Ge(0) → Ga_Ge–N_Ge(-1)", "binding_eV": {"HSE06": 0.57}}, {"reaction": "Ga_Ge(-1) + N_Ge(-1) → Ga_Ge–N_Ge(-2)", "binding_eV": {"HSE06": 0.26}}], "by_fermi_level_in_HSE06": [{"fermi_level": "the valence band's top", "reaction": "Ga_Ge(-1) + N_Ge(+1) → Ga_Ge–N_Ge(0)", "binding_eV": {"HSE06": 0.87}}, {"fermi_level": "mid-gap", "reaction": "Ga_Ge(-1) + N_Ge(0) → Ga_Ge–N_Ge(0) + e⁻", "binding_eV": {"HSE06": 0.8}}, {"fermi_level": "the conduction band's bottom", "reaction": "Ga_Ge(-1) + N_Ge(-1) → Ga_Ge–N_Ge(-2)", "binding_eV": {"HSE06": 0.26}}], "between_neutral_defects_in_HSE06": {"binding_eV": {"HSE06": 1.18}, "with_their_carriers_in_the_crystal": ["Ga_Ge(-1)"]}, "further_apart_in_r2SCAN": {"charge": 0, "about": "Some pairings beyond nearest neighbours, on the nearest pair's kinds of site, each relaxed once at its spin, with no search. A negative energy means that it's bound more strongly.", "pairings": [{"sites_apart_Å": 4.01, "energy_above_the_nearest_pair_eV": {"r2SCAN": 0.56}}, {"sites_apart_Å": 4.71, "energy_above_the_nearest_pair_eV": {"r2SCAN": 0.68}}, {"sites_apart_Å": 5.68, "energy_above_the_nearest_pair_eV": {"r2SCAN": 0.68}}]}}, "stable_charges_in_HSE06": [0, -1, -2], "charge_transition_levels": [{"transition": "(0/-1)", "above_valence_band_eV": {"HSE06": 0.61}, "below_conduction_band_in_HSE06_eV": 0.14}, {"transition": "(-1/-2)", "above_valence_band_eV": {"HSE06": 0.69}, "below_conduction_band_in_HSE06_eV": 0.06}], "parts_alone": {"Ga_Ge": {"stable_charges_in_HSE06": [-1], "charge_transition_levels": []}, "N_Ge": {"stable_charges_in_HSE06": [1, 0, -1], "charge_transition_levels": [{"transition": "(+1/0)", "above_valence_band_eV": {"HSE06": 0.31, "r2SCAN": 0.06, "r2SCAN_in_the_large_cell": 0.13}, "below_conduction_band_in_HSE06_eV": 0.44}, {"transition": "(0/-1)", "above_valence_band_eV": {"HSE06": 0.38, "r2SCAN": 0.24, "r2SCAN_in_the_large_cell": 0.22}, "below_conduction_band_in_HSE06_eV": 0.37}]}}, "states": [{"method": "HSE06, with r²SCAN's change to the finer mesh in its energy", "charge": 0, "stable_for_fermi_levels_eV": [0.0, 0.61], "net_spin_μB": 0, "structure": "One Ga lies 0.36 Å from a 4-fold site of Ge, with 1 N at 2.19 Å and 3 Ge at 2.49 to 2.50 Å. One N lies on a 4-fold site of Ge, with 3 Ge at 2.07 to 2.08 Å and 1 Ga at 2.19 Å. Those two atoms are 2.19 Å apart.", "energy_eV": {"HSE06": 4426.366}, "of_which_Kumagai_Oba_correction_eV": 0, "nearest_atoms": ["Ga 0.63 -0.63 0.63", "N -0.63 0.63 -0.63", "Ge -1.80 -0.62 -1.80", "Ge -1.80 1.80 0.62", "Ge 0.62 1.81 -1.81", "Ge 2.17 -2.17 -0.58", "Ge 2.17 0.58 2.17", "Ge -0.58 -2.18 2.18"]}, {"method": "HSE06, with r²SCAN's change to the finer mesh in its energy", "charge": -1, "stable_for_fermi_levels_eV": [0.61, 0.69], "net_spin_μB": 1, "structure": "One Ga lies 0.39 Å from a 4-fold site of Ge, with 1 N at 2.14 Å and 3 Ge at 2.49 Å. One N lies on a 4-fold site of Ge, with 3 Ge at 2.08 Å and 1 Ga at 2.14 Å. Those two atoms are 2.14 Å apart. No atom near it has a moment of 0.1 μB.", "energy_eV": {"HSE06": 4426.978}, "of_which_Kumagai_Oba_correction_eV": 0.103, "nearest_atoms": ["Ga -0.62 -0.62 0.62", "N 0.62 0.62 -0.62", "Ge 1.79 1.79 0.64", "Ge -0.64 1.79 -1.79", "Ge 1.79 -0.64 -1.79", "Ge -2.16 -2.17 -0.58", "Ge -2.16 0.58 2.16", "Ge 0.58 -2.17 2.16"], "next_state_found": {"method": "HSE06, with r²SCAN's change to the finer mesh in its energy", "higher_by_eV": {"HSE06": 0.09}, "net_spin_μB": 1, "structure": "One N lies 0.47 Å from a 4-fold site of Ge, with 2 Ge at 1.93 Å and 1 Ga at 2.02 Å. One Ga lies 0.42 Å from a 4-fold site of Ge, with 1 N at 2.02 Å and 3 Ge at 2.48 to 2.51 Å. Those two atoms are 2.02 Å apart. Its largest moments, in μB, are 0.39 on Ge and 0.19 on N."}}, {"method": "HSE06, with r²SCAN's change to the finer mesh in its energy", "charge": -2, "stable_for_fermi_levels_eV": [0.69, 0.75], "net_spin_μB": 0, "structure": "One Ga lies 0.45 Å from a 4-fold site of Ge, with 1 N at 1.98 Å and 3 Ge at 2.46 to 2.53 Å. One N lies 0.83 Å from a 4-fold site of Ge, with 2 Ge at 1.89 to 1.90 Å and 1 Ga at 1.98 Å. Those two atoms are 1.98 Å apart.", "energy_eV": {"HSE06": 4427.664}, "of_which_Kumagai_Oba_correction_eV": 0.355, "nearest_atoms": ["Ga 0.80 0.41 0.41", "N -0.80 -0.41 -0.41", "Ge -1.60 0.45 -1.90", "Ge -1.59 -1.91 0.44", "Ge -0.25 1.98 1.98", "Ge 2.46 -0.85 1.85", "Ge 2.46 1.85 -0.83", "Ge 1.05 -2.10 -2.07", "Ge -3.10 2.03 -0.78", "Ge -3.09 -0.79 2.03"], "next_state_found": {"method": "HSE06, with r²SCAN's change to the finer mesh in its energy", "higher_by_eV": {"HSE06": 0.1}, "net_spin_μB": 0, "structure": "One N lies on a 4-fold site of Ge, with 3 Ge at 2.08 to 2.09 Å and 1 Ga at 2.12 Å. One Ga lies 0.40 Å from a 4-fold site of Ge, with 1 N at 2.12 Å and 3 Ge at 2.49 Å. Those two atoms are 2.12 Å apart."}}], "search": {"charges_tried": [-4, -3, -2, -1, 0, 1, 2], "r2SCAN_relaxations_in_the_small_cell": 379, "r2SCAN_relaxations_in_the_main_cell": 26, "HSE06_relaxations": 6}, "host_crystal": {"lattice": "relaxed in r²SCAN", "primitive_cell_Å": ["0.0000 2.8377 -2.8377", "-2.8373 -2.8377 0.0000", "0.0000 2.8377 2.8377"], "atoms_Å": ["Ge -2.1280 0.7094 -2.1283", "Ge -0.7093 2.1283 2.1283"], "static_permittivity_in_r2SCAN_xx_yy_zz": [17.6, 17.6, 17.6], "supercells": {"small": {"atoms": 64, "nearest_image_Å": 11.3}, "main": {"atoms": 216, "nearest_image_Å": 17.0, "matrix": [[3, 6, 3], [3, 0, 3], [3, 0, -3]], "k_point": [0.23, -0.23, -0.25]}, "large": {"atoms": 440, "nearest_image_Å": 23.7}}}, "run_times": ["search of many r²SCAN relaxations, four at a time, in the small cell, 11 runs (64 atoms): 505 to 2,157 s each on 16 vCPUs (AMD EPYC).", "r²SCAN relaxation, in the main cell: 79 s on 32 vCPUs (AMD EPYC).", "r²SCAN relaxation, in the main cell, 29 runs: 6 to 24 s each on one H100.", "HSE06 band edges, in the primitive cell (2 atoms): 10 s on 32 vCPUs (AMD EPYC).", "r²SCAN band edges, in the primitive cell, 2 runs (2 atoms): 6 to 20 s each on 32 vCPUs (AMD EPYC).", "HSE06 relaxation, in the main cell, 7 runs: 16 to 84 s each on one H100.", "r²SCAN single point, in the main cell on 2×2×2 k-points: 239 s on 32 vCPUs (AMD EPYC).", "r²SCAN single point, in the main cell on 2×2×2 k-points, 15 runs: 10 to 20 s each on one H100.", "r²SCAN single point, in the main cell, 5 runs: 5 to 7 s each on one H100.", "r²SCAN relaxation, in the large cell, 4 runs: 14 to 35 s each on one H100."]}